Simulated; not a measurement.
{"formula": "Sr2Ta2O7", "space_group": "Cmcm", "property": "Seebeck coefficient against doping and temperature", "of": {"carriers": "holes"}, "method": {"name": "Boltzmann equation at a constant relaxation time, on HSE06's bands with spin–orbit coupling, as our own script fitted them to its levels and r²SCAN's", "program": "The DFT code and BoltzTraP2 26.3.1", "known_error": "In our only tests with gaps over 1 eV in r²SCAN, on three oxides and TiCoSb, whose gaps reach 2.2 eV, it fell short of all 14 measured coefficients, typically by a third. Our checks add no k-points between the lines that a note describes, so a value can occasionally be off by several times what they show, above all where many bands cross near an edge, as in a supercell."}, "notes": ["Each mass is that of one parabolic band with as many holes and the same conductivity or Seebeck coefficient.", "The values without an axis are for grains of all orientations side by side.", "While one sign of carrier conducts, the coefficient depends on how the relaxation time changes with energy, and not on its length. The second set of values has scattering in proportion to the density of states, which in doped crystals missed measurements by more, nearly always falling short, and sometimes had the wrong sign.", "Doping only moves the Fermi level in the static crystal's bands, which is crude at 10²¹ per cm³. Phonon drag and polarons are left out, and whether the crystal can be so doped or so heated isn't calculated.", "The remaining notes are on the crystal's structure and ground state.", "In a wide-gap oxide of Ti, V, Nb, Ta, Mo or W, the gap in r²SCAN is typically 0 to 15% below the measured edge of absorption, by our tests."], "caution": "Some of these results are doubtful; see the notes after them.", "structure": {"cell": {"a": 3.958, "b": 27.316, "c": 5.702}, "sites": [["Sr", "4c", 0, 0.2865, 0.25], ["Sr", "4c", 0, 0.5533, 0.25], ["Ta", "4c", 0, 0.1597, 0.25], ["Ta", "4c", 0, 0.945, 0.25], ["O", "4a", 0, 0, 0], ["O", "4c", 0, 0.453, 0.25], ["O", "4c", 0, 0.6493, 0.25], ["O", "8f", 0, 0.0992, 0.0079], ["O", "8f", 0, 0.2063, 0.0119]], "relaxed_in": "r²SCAN", "starting_structure": "a calculated one from the Materials Project"}, "values": {"net_doping_per_cm3": [1e+18, 1e+19, 1e+20, 1e+21], "seebeck_coefficient_microvolt_per_K": {"300 K": [662, 464, 270, 106], "600 K": [760, 562, 365, 181], "900 K": [812, 614, 416, 224]}, "seebeck_coefficient_with_scattering_by_density_of_states_microvolt_per_K": {"300 K": [597, 399, 206, 67], "600 K": [704, 506, 310, 137], "900 K": [764, 566, 369, 184]}, "seebeck_coefficient_by_axis_microvolt_per_K": {"a": {"300 K": [822, 626, 441, 264], "600 K": [895, 697, 497, 284], "900 K": [902, 704, 504, 298]}, "b": {"300 K": [628, 430, 233, 38], "600 K": [697, 499, 301, 113], "900 K": [755, 557, 359, 173]}, "c": {"300 K": [671, 473, 280, 110], "600 K": [755, 557, 359, 169], "900 K": [796, 597, 399, 204]}}, "conductivity_over_relaxation_time_1e18_per_ohm_m_s": {"300 K": [0.013, 0.13, 1.2, 9.4], "600 K": [0.0095, 0.095, 0.94, 8.5], "900 K": [0.0082, 0.082, 0.82, 7.8]}, "conductivity_over_relaxation_time_by_axis_1e18_per_ohm_m_s": {"a": {"300 K": [0.0013, 0.013, 0.14, 2.5], "600 K": [0.0038, 0.038, 0.39, 4.9], "900 K": [0.0055, 0.055, 0.56, 6.2]}, "b": {"300 K": [0.013, 0.13, 1.2, 6.8], "600 K": [0.0067, 0.067, 0.64, 4.4], "900 K": [0.0044, 0.043, 0.42, 3.4]}, "c": {"300 K": [0.023, 0.23, 2.3, 19], "600 K": [0.018, 0.18, 1.8, 16], "900 K": [0.015, 0.15, 1.5, 14]}}, "fermi_level_below_the_valence_band_top_eV": {"300 K": [-0.14, -0.08, -0.01, 0.07], "600 K": [-0.33, -0.22, -0.09, 0.04], "900 K": [-0.55, -0.38, -0.2, 0.0]}, "conductivity_mass_in_electron_masses": {"300 K": [2.2, 2.3, 2.3, 3.0], "600 K": [3.0, 3.0, 3.0, 3.3], "900 K": [3.4, 3.4, 3.4, 3.6]}, "seebeck_mass_in_electron_masses": {"300 K": [3.7, 3.7, 3.7, 3.9], "600 K": [3.9, 3.9, 4.0, 4.1], "900 K": [3.9, 3.9, 3.9, 3.9]}, "highest_power_factor_over_relaxation_time_1e10_W_per_m_K2_s": {"300 K": 12, "600 K": 28, "900 K": 39}, "doping_at_that_power_factor_per_cm3": {"300 K": 4e+20, "600 K": 1e+21, "900 K": 1e+21}, "seebeck_coefficient_at_that_power_factor_microvolt_per_K": {"300 K": 159, "600 K": 181, "900 K": 224}, "gap_of_these_bands_eV": 4.43}, "ground_state": {"method": "r²SCAN", "program": "dft", "energy_above_hull_meV_per_atom": 0, "magnetic_order": "none"}, "notes_on_the_results": {"notes": ["The bands are r²SCAN's, corrected by a fit to HSE06's own levels at 36 k-points. Near the edges the fit misses a point that is left out of it by about 7 meV, on average.", "The bands have a gap of 4.43 eV, against a gap of 3.43 eV in r²SCAN with spin–orbit coupling.", "The sums count the calculated bands' states within 1.2 eV of the band edges, with BoltzTraP2's limit on the Fermi function's argument (fd._FD_XMAX) set to 60. For the second set, our script finds the mean squared velocity at each energy in bins of 0.005 meV, on up to eight randomly shifted k-meshes.", "BoltzTraP2 interpolated the bands from 512 k-points that symmetry leaves distinct, and misses further points near the edges by about 1 meV. The crystal's lattice planes lie up to 13.7 Å apart, so each k-point near a band edge was put on a line of 16 across the zone, at right angles to those planes. As a check, the sums were repeated with lines of half as many, and with a Fourier series that is smoother from one line to the next, each time with other random shifts. That changes the given tables of Seebeck coefficients and conductivities by 2% or less, with a coefficient's size taken as at least 86 μV/K and at most 500.", "The highest power factor is sought among the dopings of 10¹⁷ to 10²¹ per cm³ that give the coefficient the carriers' own sign, and leave the Fermi level within 0.5 eV of the gap. At 600 and 900 K it is still rising at one of those limits."]}, "run_times": {"this_property": ["r²SCAN+SOC single point with band energies, 11 runs (22 atoms, 40 k-points): from 10 s (bands at 4 k-points) to 5.0 min (bands at 81 k-points) on 16 vCPUs, summing to 15 min.", "Gaussian-process model of a hybrid's correction to the bands, 3 runs: 2 s each on 4 vCPUs (AMD EPYC), summing to 6 s.", "HSE06+SOC single point with band energies, 3 runs (22 atoms, 15 k-points, light settings): from 83 s (bands at 9 k-points) to 89 s (bands at 12 k-points) on 32 vCPUs (AMD EPYC), summing to 4.2 min.", "BoltzTraP2, band interpolation and Boltzmann transport, 3 runs (22 atoms, 17 bands): from 34 s (282 irreducible k-points) to 57 s (512 irreducible k-points) on 4 vCPUs (AMD EPYC), summing to 2.2 min.", "Together these used 6.4 vCPU-hours."]}}